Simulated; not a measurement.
{"formula": "Zr6Co16Al7", "space_group": "Fm-3m", "property": "orbital make-up of the electronic states", "method": {"name": "r²SCAN, with Löwdin's projections of the states", "program": "our DFT code", "known_error": "In our tests on 61 crystals, our DFT code and VASP agreed within 0.05 eV on a centre and 1 point on a share nine times in ten, but another choice of orbitals often changes a share by 10 to 60% of itself, and typically moves a centre by 0.1 eV, or by 0.3 for an early metal's d and 0.7 for a metal's p."}, "notes": ["Our DFT code projects the states on free atoms' orbitals, made orthogonal by Löwdin's method, and our own script averages over energy, so counts and shares are approximate.", "A shell's centre is the mean energy of the middle 80% of its filled states, over all its element's atoms, and its marks are the means around their 10% and 90% points. Its count includes its share of the bonds, so a formally empty shell has one too.", "Energies are from the Fermi level, and states are counted down to −12 eV, or −17 for Zr 4d and Al 3p. A shell may have gaps between its marks, so its centre is a mean and needn't be a level. Weight in a distant band can pull a mark far out, and the centre too.", "Densities of states are of both spins, and are converged to about 5%, except beside narrow peaks and in dips. Those at the Fermi level are averaged over about 0.1 eV, so beside a steep edge they take in its tail.", "The rest of the states lies in shells that aren't named, such as most elements' outer s, or in no orbital, as between the atoms. Most metals' empty p shells aren't projected on, so their neighbours' counts and shares take in part of that weight.", "The remaining notes are on the crystal's structure and ground state.", "r²SCAN puts the magnetic metals Cr, Fe and Co too low in energy beside many of their compounds, so one that has been made can seem unstable, most of all where that element is among its competing phases.", "r²SCAN can give a metal moments that are too large, or that the real one lacks, and can choose the wrong order."], "caution": "The crystal's structure or ground state is in some doubt; see the notes after the results.", "structure": {"cell": {"a": 11.677}, "sites": [["Zr", "24e", 0.2818, 0, 0], ["Co", "32f", 0.1235, 0.1235, 0.1235], ["Co", "32f", 0.3249, 0.3249, 0.3249], ["Al", "4a", 0, 0, 0], ["Al", "24d", 0, 0.25, 0.25]], "relaxed_in": "r²SCAN", "starting_structure": "a calculated one from the Alexandria database"}, "values": {"filled_shells": {"Zr 4d": {"electrons_per_atom": 3.1, "centre_eV": -2.09, "lower_mark_eV": -5.0, "upper_mark_eV": -0.5}, "Co 3d": {"electrons_per_atom": 7.9, "centre_eV": -2.05, "lower_mark_eV": -3.9, "upper_mark_eV": -0.5}, "Al 3p": {"electrons_per_atom": 2.6, "centre_eV": -3.24, "lower_mark_eV": -5.8, "upper_mark_eV": -0.8}}, "states_at_the_fermi_level_per_eV_per_atom": 0.69, "mean_states_per_eV_per_atom_in_ranges_from_the_fermi_level": {"−1.5 to 0 eV": 1.29, "−0.3 to 0 eV": 0.9, "0 to 0.3 eV": 0.68, "0 to 1.5 eV": 0.69}, "shares_at_the_fermi_level_percent": {"Co 3d": 64, "Zr 4d": 17, "Al 3p": 11, "the rest": 9}, "states_at_the_fermi_level_per_eV_per_atom_of_its_element": {"Zr 4d": 0.57, "Co 3d": 0.8, "Al 3p": 0.31}}, "ground_state": {"method": "r²SCAN", "program": "our DFT code", "energy_above_hull_meV_per_atom": 93, "magnetic_order": "ferrimagnetic"}, "notes_on_the_results": {"notes": ["Within 1.5 eV of the Fermi level the density of states, per eV and atom and averaged over about 0.1 eV, is highest (2.20) at the lower end of that range. Within 1.5 eV of the Fermi level it is lowest (0.43) at +0.85 eV.", "The remaining notes are on the crystal's structure and ground state.", "In its magnetic order, a distortion strains the crystal by up to 0.4% and shifts atoms by up to 0.02 Å, which is averaged out in the structure that is given."]}, "run_times": {"this_property": ["Our DFT code, r²SCAN single point with density of states (58 atoms, 75 k-points, 384-point k-mesh for the density of states, spin-polarised): 24 min on 16 vCPUs (Intel Xeon)."]}}